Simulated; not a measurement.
{"formula": "AlRuO4", "space_group": "P2_1/c", "property": "altermagnetism and spin splitting", "method": {"name": "r²SCAN", "program": "dft", "known_error": "Its classing of a given order agreed with a second analysis for all 137 antiferromagnets in our tests, so it is as sure as the calculated order and structure."}, "notes": ["In the calculated order, spins are opposed in all of the Ru–Ru pairs at 3.50 Å and in none at 4.49 Å. The real crystal's pattern can be another.", "The remaining notes are on the crystal's structure and ground state.", "r²SCAN can choose the wrong magnetic order, or give one to a crystal that really has none."], "caution": "The crystal's structure or ground state is in some doubt; see the notes after the results.", "structure": {"cell": {"a": 5.343, "b": 4.495, "c": 5.357, "beta": 114.05}, "sites": [["Al", "2a", 0, 0, 0], ["Ru", "2d", 0.5, 0, 0.5], ["O", "4e", 0.1496, 0.1975, 0.3456], ["O", "4e", 0.3424, 0.692, 0.6476]], "relaxed_in": "r²SCAN", "starting_structure": "a calculated one from the Alexandria database"}, "values": {"is_altermagnet": false, "largest_spin_moment_within_a_sphere_μB": 1.41, "best_other_order_less_best_altermagnet_meV_per_magnetic_atom": -7.0}, "ground_state": {"method": "r²SCAN", "program": "dft", "energy_above_hull_meV_per_atom": 7, "magnetic_order": "antiferromagnetic"}, "notes_on_the_results": {"notes": ["It isn't an altermagnet, since a translation takes one spin's atoms to the other's, which makes the two spins' bands the same at every k-point. Of the orders that were searched, the best altermagnet lies 7 meV per Ru higher. That compares the best order of each sort on the structure and k-points of the search's rougher runs, and so leaves out what each gains by relaxing.", "The remaining notes are on the crystal's structure and ground state.", "The crystal lies 7 meV per atom above another structure of this formula, one from our own calculations in space group I4_1md.", "Without a U, the gap in r²SCAN of a compound with moments on an open d shell can be several times too narrow.", "The ground state leaves out spin–orbit coupling, which is strong on Ru, and can change or remove the moments, and with them the order and any gap."]}}